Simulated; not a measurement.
{"formula": "Ca2AuN", "space_group": "Cmcm", "property": "Seebeck coefficient against doping and temperature", "of": {"carriers": "electrons"}, "method": {"name": "Boltzmann equation at a constant relaxation time, on HSE06's bands with spin–orbit coupling, as our own script fitted them to its levels and r²SCAN's", "program": "The DFT code and BoltzTraP2 26.3.1", "known_error": "In our tests on five undoped semimetals at 300 K, it had the wrong sign in two, and missed the measured coefficients by 8 to 79 μV/K, while it gave another, Fe₂VAl, a false gap of about 1 eV. In later tests with the DFT code on ScAs and WSi₂, whose bands overlap by over 1 eV, it had the right signs, and missed their small coefficients by up to 7 μV/K. In our tests on 16 doped crystals with gaps under 1 eV in r²SCAN, it missed 66 measured coefficients by 20 μV/K in the median, and nine in ten by under 70."}, "notes": ["BoltzTraP2 interpolated the bands from 697 k-points that symmetry leaves distinct, and misses further points near the edges by about 8 meV.", "Each mass is that of one parabolic band with as many electrons and the same conductivity or Seebeck coefficient. Those are of the electrons alone, and count the undoped crystal's own among them.", "While one sign of carrier conducts, the coefficient depends on how the relaxation time changes with energy, and not on its length. The second set of values has scattering in proportion to the density of states, which in doped crystals missed measurements by more, nearly always falling short, and sometimes had the wrong sign. Among undoped semimetals it had the measured sign in CoSi, NbP, NbAs, TaAs and ScAs, but on r²SCAN's bands not in Fe₂VAl.", "Doping only moves the Fermi level in the static crystal's bands, which is crude at 10²¹ per cm³. Phonon drag and polarons are left out, and whether the crystal can be so doped or so heated isn't calculated."], "caution": "Some of these results are doubtful; see the notes after them.", "structure": {"cell": {"a": 3.532, "b": 18.121, "c": 4.915}, "sites": [["Ca", "4c", 0, 0.1044, 0.25], ["Ca", "4c", 0, 0.2838, 0.25], ["Au", "4c", 0, 0.4596, 0.25], ["N", "4c", 0, 0.6933, 0.25]], "relaxed_in": "r²SCAN", "starting_structure": "a measured one from the Crystallography Open Database"}, "values": {"net_doping_per_cm3": [1e+18, 1e+19, 1e+20, 1e+21], "seebeck_coefficient_microvolt_per_K": {"300 K": [41, 38, -4, -23], "600 K": [22, 19, -11, -44], "900 K": [2, 1, -18, -57]}, "seebeck_coefficient_with_scattering_by_density_of_states_microvolt_per_K": {"300 K": [-26, -29, -52, -19], "600 K": [-20, -22, -32, -19], "900 K": [-16, -16, -22, -20]}, "seebeck_coefficient_by_axis_microvolt_per_K": {"a": {"300 K": [91, 89, 34, -26], "600 K": [53, 50, 11, -51], "900 K": [15, 13, -10, -64]}, "b": {"300 K": [104, 106, 109, -89], "600 K": [56, 53, 1, -137], "900 K": [-57, -61, -107, -156]}, "c": {"300 K": [-40, -40, -42, -7], "600 K": [-38, -39, -44, -17], "900 K": [-24, -25, -33, -30]}}, "conductivity_over_relaxation_time_1e18_per_ohm_m_s": {"300 K": [35, 35, 33, 140], "600 K": [48, 48, 47, 130], "900 K": [62, 62, 62, 120]}, "conductivity_over_relaxation_time_by_axis_1e18_per_ohm_m_s": {"a": {"300 K": [65, 63, 48, 310], "600 K": [94, 93, 86, 290], "900 K": [130, 130, 120, 270]}, "b": {"300 K": [0.51, 0.49, 0.3, 4.2], "600 K": [0.62, 0.61, 0.54, 5.0], "900 K": [1.0, 1.0, 1.1, 5.7]}, "c": {"300 K": [40, 41, 49, 91], "600 K": [50, 50, 55, 92], "900 K": [58, 58, 61, 91]}}, "undoped_seebeck_coefficient_microvolt_per_K": {"300 K": 42, "600 K": 22, "900 K": 3}, "undoped_seebeck_coefficient_with_scattering_by_density_of_states_microvolt_per_K": {"300 K": -25, "600 K": -20, "900 K": -15}, "undoped_seebeck_coefficient_by_axis_microvolt_per_K": {"a": {"300 K": 91, "600 K": 53, "900 K": 15}, "b": {"300 K": 104, "600 K": 56, "900 K": -56}, "c": {"300 K": -40, "600 K": -38, "900 K": -24}}, "undoped_conductivity_over_relaxation_time_1e18_per_ohm_m_s": {"300 K": 35, "600 K": 48, "900 K": 62}, "undoped_conductivity_over_relaxation_time_by_axis_1e18_per_ohm_m_s": {"a": {"300 K": 66, "600 K": 95, "900 K": 130}, "b": {"300 K": 0.51, "600 K": 0.62, "900 K": 1.0}, "c": {"300 K": 40, "600 K": 50, "900 K": 58}}, "undoped_carriers_of_each_sign_per_cm3": {"300 K": 8.7e+19, "600 K": 1.3e+20, "900 K": 2e+20}, "fermi_level_above_the_conduction_band_bottom_eV": {"300 K": [0.07, 0.08, 0.11, 0.37], "600 K": [0.09, 0.09, 0.12, 0.36], "900 K": [0.1, 0.1, 0.12, 0.35]}, "conductivity_mass_in_electron_masses": {"300 K": [0.15, 0.15, 0.15, 0.21], "600 K": [0.16, 0.16, 0.16, 0.22], "900 K": [0.17, 0.18, 0.18, 0.24]}, "seebeck_mass_in_electron_masses": {"300 K": [0.72, 0.72, 0.72, 0.75], "600 K": [0.75, 0.75, 0.76, 0.75], "900 K": [0.78, 0.78, 0.79, 0.72]}, "highest_power_factor_over_relaxation_time_1e10_W_per_m_K2_s": {"300 K": 18, "600 K": 38, "900 K": 45}, "doping_at_that_power_factor_per_cm3": {"300 K": 6e+20, "600 K": 6e+20, "900 K": 7e+20}, "seebeck_coefficient_at_that_power_factor_microvolt_per_K": {"300 K": -44, "600 K": -65, "900 K": -66}, "overlap_of_these_bands_eV": 0.12}, "ground_state": {"method": "r²SCAN", "program": "dft", "energy_above_hull_meV_per_atom": 0, "magnetic_order": "none"}, "notes_on_the_results": {"notes": ["The bands are r²SCAN's, corrected by a fit to HSE06's own levels at 58 k-points. Near the edges the fit misses a point that is left out of it by about 17 meV, on average.", "The bands have an overlap of 0.12 eV, against an overlap of 0.08 eV in r²SCAN with spin–orbit coupling. A narrow gap or an overlap can change much with the method, and these results with it.", "Within 0.3 eV of their bottom, the conduction bands have minima at a point near k = (0.5, 0, 0.31) (2 valleys), at a point near k = (0.4, 0.94, 0) (2 valleys, 0.27 eV higher) and at a point near k = (0, 1, 0.25) (2 valleys, 0.28 eV higher). Here k is in the reciprocal axes of the conventional cell. Valleys with a barrier of under 15 meV between them count as one.", "If the real crystal has a gap, even HSE06 may leave it too narrow or closed, since the structure was relaxed without one, which can move the bonds that set it.", "The undoped crystal's own electrons and holes change the coefficient by 10 μV/K or more up to 10²⁰ per cm³ at 300 K, up to 10²⁰ at 600 K and up to 10²⁰ at 900 K, and the second set's often at heavier doping and lower temperature too. Those values, of which some even have their sign reversed, hang on the overlap, and on giving electrons and holes the same relaxation time.", "The undoped values hang on the overlap, and the coefficient above all on the assumption that electrons and holes have the same relaxation time. At 300, 600 and 900 K the two sets disagree even in its sign, so the bands alone don't settle it.", "The values without an axis are for grains of all orientations side by side. It can conduct under 5% as well along b as it does at best, so the coefficient there is of little use, and a few carriers of the other sign can set it.", "The highest power factor is sought among the dopings of 10¹⁷ to 10²¹ per cm³ that give the coefficient the carriers' own sign, and leave the Fermi level within 0.5 eV of the overlap. At 300, 600 and 900 K its coefficient is under 100 μV/K in size, so the carriers' own conduction of heat would leave a poor thermoelectric.", "The remaining notes are on the crystal's structure and ground state.", "The ground state's bands, in r²SCAN, touch or overlap only slightly, and that functional can close a real gap."]}, "run_times": {"this_property": ["r²SCAN+SOC single point with band energies, 10 runs (8 atoms, 120 k-points): from 10 s (bands at 4 k-points) to 34 s (bands at 129 k-points) on 16 vCPUs (AMD EPYC), summing to 3.5 min.", "Gaussian-process model of a hybrid's correction to the bands, 4 runs: 2 to 3 s each on 4 vCPUs (AMD EPYC), summing to 10 s.", "HSE06+SOC single point with band energies, 3 runs (8 atoms, 36 k-points, light settings): from 69 s (bands at 14 k-points) to 78 s (bands at 18 k-points) on 16 vCPUs (AMD EPYC), summing to 3.6 min.", "BoltzTraP2, band interpolation and Boltzmann transport (8 atoms, 6 bands, 697 irreducible k-points): 34 s on 4 vCPUs (AMD EPYC).", "BoltzTraP2, band interpolation and search for valleys (8 atoms, 6 bands, 697 irreducible k-points): 37 s on 4 vCPUs (AMD EPYC).", "Together these used 2.0 vCPU-hours."]}}